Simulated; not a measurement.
{"material": "Bi on InAlAs₂(001)", "family": "semiconductors under one contact", "design": {"semiconductor": "InAlAs2", "face": "(001)", "contact": "Bi"}, "name": "Bi on InAlAs₂(001)", "semiconductor": "InAlAs2", "semiconductor_face": "(001)", "contact": "Bi", "contact_structure": "arsenic type", "contact_space_group": "R-3m", "spin": "none, so any magnetic order is left out", "terminating_element": null, "segregated_element": null, "method": "Periodic cells of alternating semiconductor and contact, each with two interfaces and its own orientation of the contact, which takes the strain. The learned potential PET-MAD chose each cell's endings and arrangement. Our DFT code then relaxed all but the semiconductor's middle in r²SCAN (PAW, 480 eV). A barrier joins r²SCAN's Fermi level to the bulk's HSE06 band edges through the electrostatic potential in that middle, with spin–orbit coupling in the valence edge. It and the interface energy are means of the cell's two interfaces. The interface energy is against the bulk semiconductor and the strained contact, whose strain energy is the learned potential's, at the chemical potentials given, which are in the middle of any range that is left free, and against the pure element for any added atoms. That with no reservoir has each cell at the potentials that favour it least, of those that the two crystals allow with the difference between the two mixed elements held as given. A relaxation has settled once its forces are under 0.12 eV/Å and the next step promises under 0.03 eV, or once they are under 0.35 eV/Å and two steps have gained under 0.03 eV.", "check_against_measurements": {"summary": "The calculated electron barriers were compared with 84 published values, for cleanly laid metals and a few silicides on 16 semiconductors, and their difference between two semiconductors under one contact was 0.42 eV off (root mean square), or 0.38 eV without two partly finished cases. Diamond, SiC, GaN and ZnO were then set aside, as their barriers had been 0.6 to 1.2 eV off in separate checks of changing the contact, and on the other eleven it was 0.30 eV off, against 0.58 eV for predicting none, with barriers that were 0.16 eV too low on average, and nearly 0.4 eV on ZnS, ZnTe and CdTe. The difference between two contacts on one III–V crystal was worse than predicting none, and so was that between two nitrides or other such compounds on Si or Ge. On Ge, counting a later comparison, six of the seven contacts that were calculated under 0.35 eV measure 0.49 to 0.60. The ordered alloys, InAs, GaSb, AlSb, AlP, BP, BAs, BeTe, CdSe, the polar faces of CdS, compound contacts on any of these but Si and Ge, hole barriers, interface energies and the effect of changing the face are unchecked.", "properties": {"electron barrier": {"bar": "missed, with an error in a change of 0.42 eV, against a bar of 0.40 and 1.50 for predicting no change, once two partly finished cases are counted", "least_change_taken_as_resolved": "0.45 eV"}}, "failed": {"a barrier's change between two contacts on one III–V crystal": "an error in a change of 0.22 eV, against a bar of 0.40 and 0.17 for predicting no change", "a barrier's change between two nitrides or other such compounds on Si or Ge": "an error in a change of 0.36 eV, against a bar of 0.40 and 0.26 for predicting no change"}}, "notes": ["arsenic's chemical potential is against its layers as r²SCAN relaxed them, which lie much further apart than in grey arsenic", "every interface is clean and at 0 K; the search lets the outer 3 to 4 Å of each crystal mix, which for a reactive metal can take up most or all of the contact, as that may be only 11 Å thick", "the search is short and can miss the lowest arrangement, and the barriers have no image lowering or band bending", "the k-mesh is shifted to leave out the zone's centre, so states at a band's very edge aren't sampled; a negative barrier means that the Fermi level lies in the band, and its size is rough", "VASP supplied the band edges' small steps from the k-mesh to the true extrema, and the spin–orbit shift", "the two mixed elements' chemical potentials differ as the energies of formation of InAs and AlAs do, or as nearly as the contact allows", "InAlAs₂ is an ordered crystal, which stands for the alloy with equal parts"], "caution": "Some of these results are doubtful; see the notes after them.", "electron_barrier_eV": 0.56, "hole_barrier_eV": 0.8, "hse06_band_gap_eV": 1.36, "interface_energy_J_per_m2": 0.72, "interface_energy_with_no_reservoir_J_per_m2": 0.81, "values_are": "means over the cells", "cells_without_a_result": 0, "barrier_standard_error_eV": 0.17, "barrier_standard_error_is": "from these cells' scatter", "chemical_potentials_against_the_elements_eV": {"In": -0.37, "Al": -0.85, "As": -0.37, "Bi": 0.0}, "cells": [{"contact_face": "(01-12)", "contact_strains_percent": [2.5, -5.1], "area_angstrom2": 86.3, "formula": "Al20As40Bi41In24", "electron_barrier_eV": 0.73, "hole_barrier_eV": 0.63, "interface_energy_J_per_m2": 0.64, "rough_electron_barriers_at_the_semiconductors_upper_and_lower_faces_from_the_field_in_its_middle_eV": [0.68, 0.79], "k_mesh": [4, 4, 1], "largest_force_eV_per_angstrom": 0.069, "relaxation_settled": true, "thickest_mixed_layer_angstrom": 0.1, "contact_atoms": 41, "contact_atoms_over_3.6_angstrom_from_the_semiconductors": 29, "structure_from_the_learned_potential": {"lattice_angstrom": [[4.156, 8.311, 0.0], [-8.311, 4.156, 0.0], [-0.928, -3.553, 42.569]], "species": ["Bi", "Bi", "Bi", "Bi", "Bi", "Bi", "Bi", "Bi", "In", "In", "In", "In", "In", "As", "As", "As", "As", "As", "Al", "Al", "Al", "Al", "Al", "As", "As", "As", "As", "As", "In", "In", "In", "In", "In", "As", "As", "As", "As", "As", "Al", "Al", "Al", "Al", "Al", "As", "As", "As", "As", "As", "In", "In", "In", "In", "In", "As", "As", "As", "As", "As", "Al", "Al", "Al", "Al", "Al", "As", "As", "As", "As", "As", "In", "In", "In", "In", "In", "As", "As", "As", "As", "As", "Al", "Al", "Al", "Al", "Al", "As", "As", "As", "As", "As", "In", "Bi", "In", "In", "In", "Bi", "Bi", "Bi", "Bi", "Bi", "Bi", "Bi", "Bi", "Bi", "Bi", "Bi", "Bi", "Bi", "Bi", "Bi", "Bi", "Bi", "Bi", "Bi", "Bi", "Bi", "Bi", "Bi", "Bi", "Bi", "Bi", "Bi", "Bi", "Bi", "Bi", "Bi", "Bi"], "cartesian_positions_angstrom": [[0.463, 4.691, -13.232], [-3.466, 6.781, -12.795], [-1.515, 10.936, -12.829], [2.575, 8.812, -12.829], [-0.665, 8.004, -13.248], [-7.025, 5.869, -13.006], [-4.949, 9.958, -12.964], [-2.786, 3.774, -12.695], [-2.088, 2.054, -10.279], [-2.021, 9.882, -10.106], [2.138, 5.531, -10.054], [-6.205, 6.82, -10.152], [-2.185, 7.022, -10.035], [-4.098, 2.058, -8.587], [-4.191, 6.221, -8.552], [-0.011, 2.104, -8.663], [-0.021, 6.249, -8.705], [-4.118, 10.413, -8.588], [-4.152, 4.138, -7.246], [-4.159, 8.322, -7.204], [0.006, 0.037, -7.279], [-0.054, 4.18, -7.293], [0.063, 8.291, -7.259], [-6.236, 4.155, -5.914], [-6.275, 8.322, -5.914], [2.112, 8.306, -5.897], [-2.087, 4.159, -5.897], [-2.042, 8.305, -5.91], [-2.078, 10.389, -4.298], [-6.233, 6.233, -4.298], [2.078, 6.233, -4.298], [-2.078, 2.078, -4.298], [-2.078, 6.233, -4.298], [-4.156, 2.078, -2.695], [-4.156, 6.233, -2.695], [-4.156, 10.389, -2.695], [0.0, 2.078, -2.695], [0.0, 6.233, -2.695], [-4.156, 4.156, -1.348], [-4.156, 8.311, -1.348], [0.0, 0.0, -1.348], [0.0, 4.156, -1.348], [0.0, 8.311, -1.348], [-6.233, 4.156, 0.0], [-6.233, 8.311, 0.0], [2.078, 8.311, 0.0], [-2.078, 4.156, 0.0], [-2.078, 8.311, 0.0], [-2.078, 10.389, 1.603], [-6.233, 6.233, 1.603], [2.078, 6.233, 1.603], [-2.078, 2.078, 1.603], [-2.078, 6.233, 1.603], [-4.156, 2.078, 3.206], [-4.156, 6.233, 3.206], [-4.156, 10.389, 3.206], [0.0, 2.078, 3.206], [0.0, 6.233, 3.206], [-4.156, 4.156, 4.554], [-4.156, 8.311, 4.554], [0.0, 0.0, 4.554], [0.0, 4.156, 4.554], [0.0, 8.311, 4.554], [-6.234, 4.159, 5.902], [-6.233, 8.31, 5.907], [2.077, 8.308, 5.906], [-2.078, 4.137, 5.904], [-2.08, 8.302, 5.904], [-6.231, 6.235, 7.512], [2.072, 6.234, 7.512], [-2.09, 6.216, 7.498], [-2.078, 2.066, 7.521], [-2.083, 10.389, 7.495], [-4.152, 6.231, 9.116], [-0.013, 10.345, 9.108], [-0.014, 6.176, 9.117], [0.008, 2.08, 9.14], [-4.154, 10.447, 9.112], [-4.173, 8.355, 10.407], [-4.196, 4.123, 10.434], [-0.021, 8.243, 10.444], [0.002, 0.036, 10.524], [-0.004, 4.132, 10.516], [-2.112, 8.358, 11.789], [-2.128, 4.042, 11.817], [-6.214, 4.142, 11.866], [-6.193, 8.278, 11.831], [2.024, 8.343, 11.825], [-5.471, 6.221, 13.321], [-2.46, 6.196, 13.459], [2.475, 6.242, 13.31], [-1.55, 10.4, 13.493], [-2.655, 2.01, 13.553], [1.227, 5.346, 16.17], [-0.885, 1.272, 15.922], [-4.896, 3.362, 16.72], [-2.858, 7.576, 16.751], [-6.315, 6.548, 16.133], [-4.028, 10.764, 15.597], [0.032, 8.7, 16.698], [-2.032, 4.584, 16.616], [-5.016, 3.466, 19.791], [-0.836, 1.333, 19.575], [-2.942, 7.608, 19.784], [1.311, 5.502, 19.33], [-5.774, 6.443, 19.85], [-1.557, 4.327, 19.718], [-3.697, 10.568, 19.856], [0.491, 8.452, 19.712], [-3.965, 10.739, 22.908], [0.23, 8.652, 23.263], [-6.06, 6.551, 22.912], [-1.897, 4.511, 22.997], [-0.617, 1.253, 22.686], [-4.712, 3.314, 23.247], [1.505, 5.38, 22.995], [-2.629, 7.481, 23.226], [1.44, 5.446, 26.124], [-2.784, 7.501, 26.31], [-0.696, 1.238, 26.275], [-4.826, 3.392, 26.377], [0.613, 8.407, 26.362], [-3.492, 10.491, 26.42], [-1.406, 4.266, 26.238], [-5.619, 6.371, 26.469]]}, "structure_relaxed_in_r2scan": {"lattice_angstrom": [[4.156, 8.311, 0.0], [-8.311, 4.156, 0.0], [-0.92, -3.537, 42.507]], "species": ["Bi", "Bi", "Bi", "Bi", "Bi", "Bi", "Bi", "Bi", "In", "In", "In", "In", "In", "As", "As", "As", "As", "As", "Al", "Al", "Al", "Al", "Al", "As", "As", "As", "As", "As", "In", "In", "In", "In", "In", "As", "As", "As", "As", "As", "Al", "Al", "Al", "Al", "Al", "As", "As", "As", "As", "As", "In", "In", "In", "In", "In", "As", "As", "As", "As", "As", "Al", "Al", "Al", "Al", "Al", "As", "As", "As", "As", "As", "In", "In", "In", "In", "In", "As", "As", "As", "As", "As", "Al", "Al", "Al", "Al", "Al", "As", "As", "As", "As", "As", "In", "Bi", "In", "In", "In", "Bi", "Bi", "Bi", "Bi", "Bi", "Bi", "Bi", "Bi", "Bi", "Bi", "Bi", "Bi", "Bi", "Bi", "Bi", "Bi", "Bi", "Bi", "Bi", "Bi", "Bi", "Bi", "Bi", "Bi", "Bi", "Bi", "Bi", "Bi", "Bi", "Bi", "Bi", "Bi"], "cartesian_positions_angstrom": [[0.456, 4.649, -13.23], [-3.474, 6.708, -12.76], [-1.526, 10.907, -12.818], [2.545, 8.76, -12.824], [-0.653, 7.935, -13.189], [-7.019, 5.789, -12.973], [-4.92, 9.956, -12.954], [-2.774, 3.742, -12.745], [-2.082, 2.072, -10.281], [-2.032, 9.892, -10.079], [2.124, 5.533, -10.064], [-6.204, 6.791, -10.179], [-2.166, 7.057, -10.041], [-4.092, 2.075, -8.572], [-4.188, 6.226, -8.565], [-0.005, 2.101, -8.655], [-0.023, 6.245, -8.694], [-4.139, 10.434, -8.583], [-4.152, 4.149, -7.241], [-4.165, 8.327, -7.211], [0.003, 0.04, -7.264], [-0.053, 4.177, -7.289], [0.063, 8.295, -7.262], [-6.235, 4.157, -5.906], [-6.277, 8.32, -5.907], [2.106, 8.312, -5.888], [-2.084, 4.162, -5.891], [-2.046, 8.308, -5.911], [-2.078, 10.389, -4.298], [-6.233, 6.233, -4.298], [2.078, 6.233, -4.298], [-2.078, 2.078, -4.298], [-2.078, 6.233, -4.298], [-4.156, 2.078, -2.695], [-4.156, 6.233, -2.695], [-4.156, 10.389, -2.695], [0.0, 2.078, -2.695], [0.0, 6.233, -2.695], [-4.156, 4.156, -1.348], [-4.156, 8.311, -1.348], [0.0, 0.0, -1.348], [0.0, 4.156, -1.348], [0.0, 8.311, -1.348], [-6.233, 4.156, 0.0], [-6.233, 8.311, 0.0], [2.078, 8.311, 0.0], [-2.078, 4.156, 0.0], [-2.078, 8.311, 0.0], [-2.078, 10.389, 1.603], [-6.233, 6.233, 1.603], [2.078, 6.233, 1.603], [-2.078, 2.078, 1.603], [-2.078, 6.233, 1.603], [-4.156, 2.078, 3.206], [-4.156, 6.233, 3.206], [-4.156, 10.389, 3.206], [0.0, 2.078, 3.206], [0.0, 6.233, 3.206], [-4.156, 4.156, 4.554], [-4.156, 8.311, 4.554], [0.0, 0.0, 4.554], [0.0, 4.156, 4.554], [0.0, 8.311, 4.554], [-6.232, 4.161, 5.903], [-6.232, 8.315, 5.909], [2.077, 8.309, 5.906], [-2.078, 4.142, 5.905], [-2.079, 8.304, 5.905], [-6.226, 6.236, 7.513], [2.076, 6.238, 7.518], [-2.086, 6.22, 7.503], [-2.079, 2.069, 7.52], [-2.081, 10.389, 7.499], [-4.149, 6.24, 9.119], [-0.011, 10.349, 9.105], [-0.012, 6.182, 9.117], [0.008, 2.084, 9.127], [-4.152, 10.449, 9.114], [-4.158, 8.36, 10.422], [-4.189, 4.13, 10.44], [-0.018, 8.25, 10.448], [0.011, 0.044, 10.518], [-0.003, 4.133, 10.51], [-2.099, 8.392, 11.796], [-2.121, 4.041, 11.814], [-6.205, 4.155, 11.866], [-6.196, 8.275, 11.83], [2.036, 8.369, 11.819], [-5.454, 6.226, 13.349], [-2.413, 6.221, 13.45], [2.51, 6.255, 13.274], [-1.524, 10.429, 13.529], [-2.64, 2.025, 13.587], [1.148, 5.299, 16.1], [-0.865, 1.237, 15.949], [-4.922, 3.356, 16.729], [-2.904, 7.568, 16.788], [-6.304, 6.527, 16.15], [-4.01, 10.74, 15.561], [0.011, 8.699, 16.715], [-2.04, 4.579, 16.627], [-5.01, 3.442, 19.816], [-0.843, 1.335, 19.479], [-2.939, 7.572, 19.838], [1.309, 5.51, 19.208], [-5.803, 6.422, 19.871], [-1.566, 4.338, 19.716], [-3.714, 10.545, 19.842], [0.46, 8.449, 19.722], [-3.97, 10.733, 22.88], [0.245, 8.652, 23.277], [-6.057, 6.524, 22.924], [-1.892, 4.492, 23.015], [-0.637, 1.258, 22.616], [-4.714, 3.314, 23.259], [1.481, 5.356, 22.96], [-2.635, 7.488, 23.218], [1.442, 5.454, 26.051], [-2.779, 7.485, 26.312], [-0.679, 1.238, 26.204], [-4.801, 3.395, 26.383], [0.604, 8.412, 26.351], [-3.489, 10.488, 26.392], [-1.42, 4.26, 26.234], [-5.651, 6.376, 26.428]]}}, {"contact_face": "(11-20)", "contact_strains_percent": [5.9, 0.4], "area_angstrom2": 103.6, "formula": "Al24As48Bi37In22", "electron_barrier_eV": 0.38, "hole_barrier_eV": 0.98, "interface_energy_J_per_m2": 0.79, "rough_electron_barriers_at_the_semiconductors_upper_and_lower_faces_from_the_field_in_its_middle_eV": [0.1, 0.67], "k_mesh": [4, 2, 1], "largest_force_eV_per_angstrom": 0.052, "relaxation_settled": true, "thickest_mixed_layer_angstrom": 2.1, "contact_atoms": 37, "contact_atoms_over_3.6_angstrom_from_the_semiconductors": 23, "structure_from_the_learned_potential": {"lattice_angstrom": [[8.311, 0.0, 0.0], [0.0, 12.467, 0.0], [-3.941, -1.723, 38.029]], "species": ["Bi", "Bi", "Bi", "Bi", "Bi", "Bi", "Bi", "Bi", "In", "Bi", "Bi", "Bi", "Bi", "Bi", "In", "As", "As", "As", "As", "As", "As", "In", "In", "Al", "Al", "Al", "Al", "Al", "Al", "As", "As", "As", "As", "As", "As", "In", "In", "In", "In", "In", "In", "As", "As", "As", "As", "As", "As", "Al", "Al", "Al", "Al", "Al", "Al", "As", "As", "As", "As", "As", "As", "In", "In", "In", "In", "In", "In", "As", "As", "As", "As", "As", "As", "Al", "Al", "Al", "Al", "Al", "Al", "As", "As", "As", "As", "As", "As", "In", "In", "In", "In", "In", "In", "As", "As", "As", "As", "As", "As", "Al", "Al", "Al", "Al", "Al", "Al", "As", "As", "As", "As", "As", "As", "Bi", "Bi", "Bi", "Bi", "Bi", "Bi", "Bi", "Bi", "Bi", "Bi", "Bi", "Bi", "Bi", "Bi", "Bi", "Bi", "Bi", "Bi", "Bi", "Bi", "Bi", "Bi", "Bi", "Bi"], "cartesian_positions_angstrom": [[6.035, 11.449, -15.042], [3.357, 7.475, -14.855], [5.661, 5.48, -15.176], [0.219, 2.946, -15.156], [0.296, 9.834, -14.861], [2.718, 1.226, -14.719], [5.356, 4.417, -12.316], [5.832, 8.58, -12.288], [6.402, 12.192, -12.032], [3.926, 10.741, -11.276], [7.597, 2.421, -12.296], [0.113, 10.039, -11.482], [2.234, 4.077, -12.093], [2.08, 6.668, -10.384], [6.126, 6.446, -10.302], [4.574, 2.083, -8.782], [-0.061, 6.185, -8.699], [4.652, 10.434, -8.597], [7.859, 10.4, -8.661], [8.082, 2.082, -8.816], [4.124, 6.171, -8.589], [2.084, 10.431, -8.158], [2.192, 2.462, -9.66], [-0.091, 0.159, -7.323], [8.287, 4.037, -7.319], [8.185, 8.257, -7.328], [4.286, 0.189, -7.286], [4.195, 4.008, -7.275], [4.223, 8.239, -7.275], [6.259, 0.011, -5.85], [6.25, 4.168, -5.907], [6.22, 8.293, -5.868], [2.09, -0.032, -6.014], [2.075, 4.145, -5.956], [2.043, 8.347, -6.006], [6.233, 10.389, -4.298], [6.233, 2.078, -4.298], [6.233, 6.233, -4.298], [2.078, 10.389, -4.298], [2.078, 2.078, -4.298], [2.078, 6.233, -4.298], [0.0, 10.389, -2.695], [0.0, 2.078, -2.695], [0.0, 6.233, -2.695], [4.156, 10.389, -2.695], [4.156, 2.078, -2.695], [4.156, 6.233, -2.695], [0.0, 0.0, -1.348], [8.311, 4.156, -1.348], [8.311, 8.311, -1.348], [4.156, 0.0, -1.348], [4.156, 4.156, -1.348], [4.156, 8.311, -1.348], [6.233, 0.0, 0.0], [6.233, 4.156, 0.0], [6.233, 8.311, 0.0], [2.078, 0.0, 0.0], [2.078, 4.156, 0.0], [2.078, 8.311, 0.0], [6.233, 10.389, 1.603], [6.233, 2.078, 1.603], [6.233, 6.233, 1.603], [2.078, 10.389, 1.603], [2.078, 2.078, 1.603], [2.078, 6.233, 1.603], [0.0, 10.389, 3.206], [0.0, 2.078, 3.206], [0.0, 6.233, 3.206], [4.156, 10.389, 3.206], [4.156, 2.078, 3.206], [4.156, 6.233, 3.206], [0.0, 0.0, 4.554], [8.311, 4.156, 4.554], [8.311, 8.311, 4.554], [4.156, 0.0, 4.554], [4.156, 4.156, 4.554], [4.156, 8.311, 4.554], [6.226, -0.015, 5.914], [6.226, 4.154, 5.919], [6.237, 8.309, 5.917], [2.085, -0.012, 5.913], [2.084, 4.158, 5.911], [2.073, 8.296, 5.911], [6.207, 2.065, 7.489], [6.235, 10.381, 7.508], [2.114, 2.075, 7.479], [2.059, 6.228, 7.503], [2.068, 10.371, 7.491], [6.225, 6.235, 7.503], [8.323, 2.056, 9.051], [4.144, 10.331, 9.123], [8.317, 10.415, 9.129], [-0.013, 6.183, 9.137], [4.14, 6.274, 9.138], [4.158, 2.072, 9.158], [8.284, 8.304, 10.391], [8.38, 0.057, 10.458], [0.009, 4.06, 10.434], [4.132, 12.4, 10.439], [4.144, 4.204, 10.445], [4.108, 8.307, 10.542], [2.118, 12.375, 11.872], [6.233, 4.124, 11.807], [2.075, 4.118, 11.798], [6.265, 8.266, 11.83], [6.246, 12.466, 11.724], [1.952, 8.296, 11.858], [2.632, 2.026, 13.576], [1.466, 10.259, 13.795], [6.706, 6.178, 13.626], [5.783, 2.025, 13.579], [1.529, 6.184, 13.609], [6.686, 10.412, 13.571], [3.165, 5.428, 16.847], [6.129, 9.768, 16.853], [3.139, -0.31, 16.576], [5.66, 3.685, 16.764], [0.327, 8.187, 16.436], [0.581, 1.415, 16.692], [4.325, 7.768, 18.616], [-1.067, -0.344, 18.656], [1.513, 3.59, 18.732], [4.692, 1.373, 18.643], [-0.927, 5.449, 18.614], [2.022, 9.822, 18.418], [0.392, 7.913, 21.144], [2.848, -0.499, 21.029], [6.082, 4.172, 21.136], [0.344, 1.253, 21.32], [3.643, 5.987, 21.233], [6.301, 9.829, 21.222]]}, "structure_relaxed_in_r2scan": {"lattice_angstrom": [[8.311, 0.0, 0.0], [0.0, 12.467, 0.0], [-3.895, -1.709, 37.825]], "species": ["Bi", "Bi", "Bi", "Bi", "Bi", "Bi", "Bi", "Bi", "In", "Bi", "Bi", "Bi", "Bi", "Bi", "In", "As", "As", "As", "As", "As", "As", "In", "In", "Al", "Al", "Al", "Al", "Al", "Al", "As", "As", "As", "As", "As", "As", "In", "In", "In", "In", "In", "In", "As", "As", "As", "As", "As", "As", "Al", "Al", "Al", "Al", "Al", "Al", "As", "As", "As", "As", "As", "As", "In", "In", "In", "In", "In", "In", "As", "As", "As", "As", "As", "As", "Al", "Al", "Al", "Al", "Al", "Al", "As", "As", "As", "As", "As", "As", "In", "In", "In", "In", "In", "In", "As", "As", "As", "As", "As", "As", "Al", "Al", "Al", "Al", "Al", "Al", "As", "As", "As", "As", "As", "As", "Bi", "Bi", "Bi", "Bi", "Bi", "Bi", "Bi", "Bi", "Bi", "Bi", "Bi", "Bi", "Bi", "Bi", "Bi", "Bi", "Bi", "Bi", "Bi", "Bi", "Bi", "Bi", "Bi", "Bi"], "cartesian_positions_angstrom": [[5.843, 11.368, -15.181], [3.192, 7.402, -14.841], [5.59, 5.534, -15.178], [0.195, 2.968, -15.081], [0.038, 9.675, -14.931], [2.684, 1.365, -14.394], [5.431, 4.469, -12.272], [5.681, 8.577, -12.301], [6.504, 12.259, -12.342], [4.047, 10.916, -11.221], [7.637, 2.491, -12.149], [-0.017, 10.001, -11.604], [2.444, 3.716, -12.341], [2.091, 6.825, -10.216], [6.093, 6.523, -10.222], [4.616, 2.049, -8.728], [-0.079, 6.248, -8.621], [4.606, 10.449, -8.501], [8.023, 10.422, -8.642], [8.119, 2.06, -8.803], [4.127, 6.189, -8.483], [2.146, 9.636, -9.164], [2.252, 2.34, -9.712], [0.017, 0.095, -7.311], [8.313, 4.033, -7.325], [8.21, 8.342, -7.264], [4.203, 0.131, -7.242], [4.184, 3.98, -7.253], [4.182, 8.291, -7.207], [6.279, 0.004, -5.875], [6.262, 4.166, -5.905], [6.212, 8.308, -5.84], [2.092, 0.003, -5.921], [2.074, 4.151, -5.925], [2.034, 8.319, -5.923], [6.233, 10.389, -4.298], [6.233, 2.078, -4.298], [6.233, 6.233, -4.298], [2.078, 10.389, -4.298], [2.078, 2.078, -4.298], [2.078, 6.233, -4.298], [0.0, 10.389, -2.695], [0.0, 2.078, -2.695], [0.0, 6.233, -2.695], [4.156, 10.389, -2.695], [4.156, 2.078, -2.695], [4.156, 6.233, -2.695], [0.0, 0.0, -1.348], [8.311, 4.156, -1.348], [8.311, 8.311, -1.348], [4.156, 0.0, -1.348], [4.156, 4.156, -1.348], [4.156, 8.311, -1.348], [6.233, 0.0, 0.0], [6.233, 4.156, 0.0], [6.233, 8.311, 0.0], [2.078, 0.0, 0.0], [2.078, 4.156, 0.0], [2.078, 8.311, 0.0], [6.233, 10.389, 1.603], [6.233, 2.078, 1.603], [6.233, 6.233, 1.603], [2.078, 10.389, 1.603], [2.078, 2.078, 1.603], [2.078, 6.233, 1.603], [0.0, 10.389, 3.206], [0.0, 2.078, 3.206], [0.0, 6.233, 3.206], [4.156, 10.389, 3.206], [4.156, 2.078, 3.206], [4.156, 6.233, 3.206], [0.0, 0.0, 4.554], [8.311, 4.156, 4.554], [8.311, 8.311, 4.554], [4.156, 0.0, 4.554], [4.156, 4.156, 4.554], [4.156, 8.311, 4.554], [6.229, -0.002, 5.924], [6.229, 4.164, 5.922], [6.238, 8.318, 5.923], [2.085, -0.008, 5.92], [2.084, 4.159, 5.905], [2.074, 8.303, 5.912], [6.228, 2.082, 7.519], [6.243, 10.39, 7.538], [2.126, 2.086, 7.499], [2.061, 6.226, 7.514], [2.076, 10.372, 7.518], [6.224, 6.244, 7.529], [8.345, 2.073, 9.075], [4.15, 10.351, 9.142], [8.327, 10.413, 9.152], [-0.006, 6.192, 9.146], [4.129, 6.287, 9.145], [4.169, 2.101, 9.162], [8.318, 8.3, 10.447], [8.435, 0.059, 10.487], [0.038, 4.085, 10.474], [4.137, 12.441, 10.461], [4.13, 4.218, 10.475], [4.087, 8.323, 10.572], [2.151, 12.34, 11.919], [6.233, 4.13, 11.831], [2.087, 4.16, 11.869], [6.262, 8.206, 11.824], [6.278, 12.484, 11.701], [1.958, 8.319, 11.954], [2.596, 2.012, 13.587], [1.315, 10.194, 13.965], [6.584, 6.147, 13.68], [5.797, 2.029, 13.586], [1.499, 6.185, 13.752], [6.528, 10.383, 13.539], [3.08, 5.397, 16.746], [6.264, 9.893, 16.794], [3.191, -0.278, 16.382], [5.594, 3.729, 16.582], [0.444, 8.172, 16.44], [0.551, 1.337, 16.532], [4.557, 8.017, 18.549], [-1.025, -0.245, 18.633], [1.511, 3.528, 18.556], [4.697, 1.425, 18.473], [-0.903, 5.422, 18.439], [2.147, 9.927, 18.277], [0.171, 7.691, 20.839], [2.885, -0.447, 20.92], [6.004, 4.063, 20.916], [0.343, 1.236, 21.305], [3.527, 5.802, 20.884], [6.078, 9.565, 20.905]]}}], "notes_on_the_results": {"notes": ["in 1 of its 2 cells the two crystals have mixed, so the interface isn't abrupt: the barrier there is that of the mixed layer found, and not of the contact's own crystal and face, and the interface energy includes the heat of that reaction, as far as this thin cell and short search let it go", "the search could add or remove atoms at the chemical potentials given, as if from a reservoir, and the interface energy includes what that gained; had the two crystals been their only source, with pure elements left over or the alloy's proportions shifted, the same cells would give 0.81 J/m², or less if those elements reacted in turn", "along (001) this ordered alloy is a stack of pure planes, and the search tried only three of each face's four endings, so which parent compound's layer meets the contact, and a surplus of up to a plane, may come from that limit or from only a slight preference"]}, "run_times": ["structure search with the learned potential PET-MAD, 2 runs (125 to 131 atoms): 445 to 658 s each on 16 vCPUs (AMD EPYC, Intel Xeon).", "r²SCAN relaxation in our DFT code, 2 runs (125 to 131 atoms): 181 to 396 s each on 16 vCPUs (Intel Xeon).", "r²SCAN single point in our DFT code (125 atoms): 284 s on 60 vCPUs (Intel Xeon).", "r²SCAN single point in our DFT code (131 atoms): 146 s on 16 vCPUs (Intel Xeon)."]}